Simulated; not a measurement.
{"formula": "CuAl3Se5", "space_group": "P1", "property": "band gap under pressure", "method": {"name": "r²SCAN, from cells of slightly less and more volume with the shape and atoms relaxed, at 0 K", "program": "dft", "known_error": "In our tests of r²SCAN on nine mostly stiff crystals without moments, the gap's dE/d ln V was on average 1.0 eV from the measured one and its dE/dP 7 meV per GPa, though a soft crystal's error per GPa can be many times that."}, "notes": ["The remaining notes are on the crystal's structure and ground state.", "r²SCAN puts Cu's and Ag's filled d levels too high, so such a compound's gap is typically 0.6 to 1.1 eV too narrow, and can close."], "structure": {"cell": {"a": 5.534, "b": 6.728, "c": 6.799, "alpha": 79.7, "beta": 65.99, "gamma": 65.78}, "sites": [["Cu", "1a", 0, 0, 0], ["Al", "1a", 0.2342, 0.2025, 0.4084], ["Al", "1a", 0.6225, 0.5901, 0.1995], ["Al", "1a", 0.7956, 0.8021, 0.6193], ["Se", "1a", 0.1613, 0.9018, 0.3084], ["Se", "1a", 0.3631, 0.1087, 0.713], ["Se", "1a", 0.5522, 0.3072, 0.0952], ["Se", "1a", 0.7592, 0.4923, 0.5127], ["Se", "1a", 0.97, 0.6861, 0.9027]], "relaxed_in": "r²SCAN", "starting_structure": "a guess, made by putting other elements into another crystal's structure, and relaxing or resizing it with learned potentials"}, "values": {"gap_slope_with_pressure_meV_per_GPa": 92.3, "gap_slope_with_log_volume_eV": -4.2, "least_direct_gap_slope_with_log_volume_eV": -4.2, "hydrostatic_bulk_modulus_GPa": 45.5}, "ground_state": {"method": "r²SCAN", "program": "dft", "energy_above_hull_meV_per_atom": 2, "band_gap_eV": 2.16, "magnetic_order": "none"}, "notes_on_the_results": {"notes": ["With 2% less and more volume (steps of 0.02 in ln V), and the shape and atoms relaxed, the pressure changes by +0.96 and −0.86 GPa, which is a bulk modulus of 45.5 GPa. Each 1% of volume changes a by 0.36%, b by 0.29% and c by 0.36%, and the angles too.", "The r²SCAN gap changes by +84 meV when squeezed and by −84 meV when stretched, so dE/d ln V is −4.20 eV and dE/dP is 92.3 meV per GPa.", "The gap stays direct, so the least direct gap has nearly the same slope."]}, "run_times": {"this_property": ["r²SCAN relaxation in a fixed cell, 9 runs (9 atoms, 210 k-points): from 22 s (2 steps) to 57 s (4 steps) on 16 vCPUs (AMD EPYC), summing to 5.8 min.", "r²SCAN single point with band energies, 3 runs (9 atoms, bands at 106 k-points): from 13 s (60 k-points) to 18 s (48 k-points) on 16 vCPUs (AMD EPYC), summing to 48 s.", "Together these used 1.8 vCPU-hours."]}}